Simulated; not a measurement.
{"formula": "Rb2PdTe3O12", "space_group": "R-3m", "property": "refractive index and optical absorption", "method": {"name": "r²SCAN by independent particles, moved to HSE06's gap, without excitons, local fields, phonons or spin–orbit coupling", "program": "dft", "known_error": "In our tests on 54 crystals with direct gaps over 1.2 eV, it missed the refractive index measured below the gap by 3% on average, while Abbe numbers were about a quarter too high, and absorption near the edge was often only half the measured."}, "notes": ["If p, d or f levels of Te form a band edge, spin–orbit coupling mixes them, which can brighten a weak or forbidden transition, though not one that parity forbids, and can shrink the spread between polarisations.", "If this gap lies between the filled and the empty d levels of Pd, excitations within that shell can absorb light far below it.", "The onsets share the error of HSE06's gap. We have no test on such crystals, and in our tests on nine compounds of Pd, Pt or Ir without moments, none an oxide, fluoride or chloride, HSE06 missed the measured gap by 0.3 eV on average, either way.", "Coordinates of k are in the reciprocal axes of the conventional cell.", "The remaining notes are on the crystal's structure and ground state.", "In our tests on compounds of Rh, Ir, Pd, Pt or Au with oxygen or a halogen, the gap in r²SCAN was typically 30 to 50% narrower than HSE06's, which may itself be too wide."], "values": {"refractive_index_at_long_wavelengths": 2.03, "electronic_permittivity": 4.11, "refractive_index_at_589_nm": 2.11, "refractive_index_at_589_nm_by_polarisation": {"across c": 2.1, "along c": 2.15}, "birefringence_at_long_wavelengths": 0.034, "birefringence_at_589_nm": 0.049, "abbe_number": 15, "onset_of_direct_absorption_at_1_per_μm_eV": 3.21, "onset_above_band_gap_eV": 0.25, "onset_of_direct_absorption_at_10_per_μm_eV": 3.83, "direct_absorption_at_589_nm_per_μm": 0, "efficiency_of_an_ideal_solar_cell_0.5_μm_thick_by_direct_absorption_percent": 2.8}, "structure": {"cell": {"a": 7.22, "c": 17.146}, "sites": [["Rb", "6c", 0, 0, 0.3738], ["Pd", "3a", 0, 0, 0], ["Te", "9d", 0.5, 0, 0.5], ["O", "18h", 0.1309, 0.8691, 0.19], ["O", "18h", 0.137, 0.863, 0.9412]], "relaxed_in": "r²SCAN", "starting_structure": "a guess, made by putting other elements into another crystal's structure, and relaxing or resizing it with learned potentials"}, "ground_state": {"method": "r²SCAN", "program": "dft", "energy_above_hull_meV_per_atom": 0, "magnetic_order": "none"}, "notes_on_the_results": {"notes": ["Every transition is moved up by 1.27 eV, which makes the least direct gap 3.00 eV, as in HSE06. The band gap in HSE06 is 2.96 eV, and without phonons nothing is absorbed between the two.", "The transition across r²SCAN's least direct gap, at the zone-boundary point k = (0.5, 0, 0.5), is forbidden or nearly so: its Kane energy 2|p|²/m is under 0.01 eV. The first transition at that point whose mean Kane energy is 1 eV or more lies 2.82 eV higher.", "Some polarisation reaches 1 per μm at 3.15 eV, and at 3.32 eV all of them do, a spread of 0.18 eV. By axis, it is first reached at 3.32 eV across c and 3.15 eV along c.", "Up to 10 eV, the mean ε₂, smoothed by 0.1 eV, has peaks of 5.1 at 4.9 eV and 1.6 at 8.7 eV.", "Sunlight (AM1.5G) offers 2.1 mA/cm² above the band gap of 2.96 eV, of which a film 500 nm thick on a mirror, with no reflection at its front, absorbs 1.2. With only the radiative loss of a perfect absorber with that gap, a film's efficiency would be 2.8%."]}, "run_times": {"this_property": ["HSE06 single point with band energies (18 atoms, 50 k-points, bands at 3 k-points): 42 s on 16 vCPUs (Intel Xeon).", "r²SCAN single point with independent-particle optics (18 atoms, 4×4×4 k-mesh, 139 bands, k·p interpolation between the k-points): 72 s on 4 vCPUs (Intel Xeon).", "r²SCAN single point with independent-particle optics (18 atoms, 4×4×4 k-mesh, 1 k-point for the optics, 32 empty bands): 26 s on 4 vCPUs (Intel Xeon).", "Together these used 18 vCPU-minutes."]}}